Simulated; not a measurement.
{"formula": "LiCo2O4", "space_group": "C2/c", "property": "altermagnetism and spin splitting", "method": {"name": "r²SCAN+U (U = 2.3 eV on Co)", "program": "dft", "known_error": "Its classing of a given order agreed with a second analysis for all 137 antiferromagnets in our tests, so it is as sure as the calculated order and structure."}, "notes": ["The remaining notes are on the crystal's structure and ground state.", "In our tests on oxides, the gap in r²SCAN with a U missed measured ones by 0.5 eV on average, and was about as often too wide as too narrow.", "r²SCAN+U can choose the wrong magnetic order, or give one to a crystal that really has none.", "With a U, an order of the d orbitals can distort a crystal far more than it really does."], "values": {"is_altermagnet": false, "largest_spin_moment_within_a_sphere_μB": 1.02, "best_other_order_less_best_altermagnet_meV_per_magnetic_atom": -2.8}, "structure": {"cell": {"a": 7.908, "b": 7.907, "c": 5.656, "beta": 134.32}, "sites": [["Li", "4e", 0, 0.3799, 0.25], ["Co", "4a", 0, 0, 0], ["Co", "4c", 0.25, 0.25, 0], ["O", "8f", 0.0002, 0.2408, 0.5297], ["O", "8f", 0.2238, 0.0156, 0.9671]], "relaxed_in": "r²SCAN+U (U = 2.3 eV on Co)", "starting_structure": "a calculated one from the Open Quantum Materials Database"}, "ground_state": {"method": "r²SCAN+U", "program": "dft", "energy_above_hull_meV_per_atom": 7, "magnetic_order": "antiferromagnetic"}, "notes_on_the_results": {"notes": ["In the calculated order, spins are opposed in all of the Co2–Co2 pairs at 2.83 Å. An element's sites are numbered as they come in the structure. The real crystal's pattern can be another.", "It isn't an altermagnet, since a translation takes one spin's atoms to the other's, which makes the two spins' bands the same at every k-point. Of the orders that were searched, the best altermagnet lies 2.8 meV per magnetic atom higher. That compares the best order of each sort on the structure and k-points of the search's rougher runs, and so leaves out what each gains by relaxing.", "The remaining notes are on the crystal's structure and ground state.", "The crystal's relaxation began in space group Fd-3m with 14 atoms in the primitive cell, and didn't keep that symmetry."]}}